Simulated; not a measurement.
{"film": "amorphous In–Ga–Zn oxide (In:Ga:Zn = 2:1:1)", "atoms_in_a_cell": {"In": 36, "Ga": 18, "Zn": 18, "O": 99}, "method": "Plane-wave PAW calculations in our DFT code, on periodic amorphous cells of about 72 metal atoms, which a learned potential quenched and r²SCAN relaxed. The other methods are single points there, and the nuclei are at rest. DD-PBE0 has 1/ε∞ of exact exchange, and HISS is a double range-separated hybrid. DD-RSH-CAM has Thomas and Fermi's range here, counting the d shells, which isn't fitted to ε(q) as the published method's is. In the gaps that share is 0.267 and that range 1.28 Å⁻¹, while for ε∞ DD-PBE0's share is 1.11 over r²SCAN's ε∞ of the cell. The structures are from the one k-point (¼, ¼, ¼), and the levels and masses from a 2×2×2 mesh that includes Γ. Permittivities are by perturbation theory, with the field on a shifted 2×2×2 mesh. The middle of the smooth cutoff is at 540 eV, or 510 in the hybrids and 570 in TASK, and the ageing's trials were at 330.", "film's_making": "The film is modelled by 8 cubic, periodic and stoichiometric cells of 171 atoms, with no surface and no hydrogen of their own. A learned potential cooled each from a melt, at 10 K/ps from 1,900 to 700 K, at no pressure. r²SCAN relaxed the cells to zero pressure, though a cube keeps a shear stress of about 1 GPa, and aged them: it put a vacancy (neutral, and +2) or a proton at each O, or a hydride beside each metal atom, relaxed, undid that and relaxed again, and kept any form that was over 0.04 eV lower with no O–O or metal–metal bond. A wider search can still find lower ones. A sputtered or ALD film isn't made so, and its structure may differ.", "definitions": "The gap is from the highest filled level to the lowest empty one. The former is a localised tail state, so it isn't a Tauc gap. An edge's zero is the electrostatic potential within 0.5 Å of the O nuclei, less the free atom's, as a mean. It depends on the PAW datasets, so only changes between films in one method mean anything. Those aren't band offsets, since the zero moves with O's neighbours, as a core level does. The mass is the mean of three at the conduction band's minimum, with no carriers. The ions' part is harmonic and at fixed strain, and one soft mode can raise it greatly, so a film's is its cells' median. A metal atom is bonded to each O within 2.65 Å for In, 2.4 for Ga and 2.5 for Zn. The number of atoms that a state is spread over is the inverse of the sum of their shares' squares. Bragg strength is the mean of the three largest |⟨exp(ik·r)⟩|², and crystal-like atoms are counted by Steinhardt's q₆, each for the more ordered of the cations and the anions. A cell that passed 0.35 or 25% was dropped.", "known_errors": "In one cell of InGaZnO₄, Γ alone gave gaps within 0.05 eV (1.1%) of this mesh's in r²SCAN, TASK, HSE06, PBE0, DD-RSH-CAM and G₀W₀, and finer meshes raised r²SCAN's ε∞ by 0.4%. G₀W₀'s gap there, at Γ, was 21% wider from HSE06 than from r²SCAN. Before any ageing, eight cells of InGaZnO₄ that were three times as large had mean gaps at Γ 11 ± 4% narrower in r²SCAN and 7 ± 2% in HSE06 than eight of this size (with standard errors). So the gap isn't converged in size, probably since a larger cell holds a deeper tail state. In r²SCAN those cells were 1.3 ± 0.8% denser, and their mean bonds 0.1 to 0.2% longer. For ten cells drawn at random across the films, r²SCAN in VASP (at 600 eV, with its own PAW datasets) gave gaps at Γ 1.2 to 2.7% narrower than our DFT code's, and pressures of 0.8 to 1.1 GPa, which our DFT code's stiffnesses turn into 0.8 to 1.2% more volume. With harder datasets, at 750 eV and Γ alone, one of them had −0.6 GPa.", "lab_check": "Against measured films, r²SCAN's densities of InGaZnO₄, In₂O₃ and Ga₂O₃ were 2.3% off and the peaks of six bond lengths 0.9% (root mean squares), within our bars of 5 and 2%. Ten measured gaps, of eight compositions from In:Ga:Zn 1:0:1 to Ga₂O₃, were compared with the nearest of ours. On average HSE06's were 21% too narrow, which misses our bar of 15%, r²SCAN's 56%, TASK's 25% and those of G₀W₀ on r²SCAN 6%, while HISS's were 8% too wide, DD-PBE0's 9% and DD-RSH-CAM's 34%. A measured gap is an extrapolated onset, which leaves out the tail states that set these. HSE06's changes with composition were off by 18% of the measured changes (0.14 eV), within our bar of 50%. With no bar set, for InGaZnO₄ and Ga₂O₃ the root of DD-PBE0's ε∞ was 3 to 5% under the refractive index at 620 to 980 nm, and that ε∞ with the ions' part was 1 and 10% over the static permittivity. The masses and edges weren't checked.", "cell": 6, "structure_in_r²SCAN": {"cube's_side_Å": 13.0015, "positions_Å": ["In 5.925 8.770 6.921", "In 0.197 3.552 2.386", "In 11.934 4.392 12.262", "In 6.804 0.264 11.472", "In 6.102 6.000 8.852", "In 9.369 5.505 7.814", "In 6.186 4.037 2.891", "In 1.111 6.407 0.576", "In 9.720 12.458 3.861", "In 11.210 8.096 12.568", "In 5.853 5.743 12.765", "In 5.652 7.569 3.152", "In 12.879 10.334 7.861", "In 8.948 10.375 7.803", "In 2.973 10.526 7.982", "In 4.181 11.301 2.754", "In 4.361 4.899 5.492", "In 1.467 3.535 6.275", "In 2.788 9.368 4.893", "In 2.765 3.673 0.201", "In 10.443 9.957 2.128", "In 12.501 12.674 1.835", "In 11.479 3.208 8.953", "In 1.423 8.696 10.589", "In 3.127 5.880 10.596", "In 0.945 6.331 4.700", "In 4.942 0.699 7.846", "In 10.676 7.996 5.833", "In 12.624 6.037 8.324", "In 3.278 1.382 10.993", "In 8.268 1.072 8.340", "In 2.851 7.034 7.337", "In 3.835 8.621 0.752", "In 12.705 1.201 4.847", "In 1.285 0.836 8.245", "In 9.549 12.659 0.437", "Ga 9.323 2.095 5.046", "Ga 6.296 10.978 9.137", "Ga 3.757 3.615 8.523", "Ga 11.058 12.676 8.961", "Ga 11.121 8.394 9.369", "Ga 2.164 12.636 0.407", "Ga 0.774 9.526 1.938", "Ga 4.249 10.927 11.898", "Ga 7.784 8.137 0.723", "Ga 6.385 2.900 10.105", "Ga 12.796 0.969 11.420", "Ga 9.995 2.421 1.508", "Ga 9.207 5.200 0.956", "Ga 8.702 4.909 10.835", "Ga 2.436 12.732 5.483", "Ga 12.859 10.644 4.773", "Ga 9.160 5.301 3.894", "Ga 2.882 5.060 2.789", "Zn 4.743 1.341 1.115", "Zn 7.348 6.315 5.617", "Zn 6.913 0.693 2.603", "Zn 2.431 1.440 2.950", "Zn 11.430 4.568 5.359", "Zn 8.313 9.094 4.661", "Zn 8.060 8.123 10.359", "Zn 6.950 3.331 6.673", "Zn 5.059 1.677 4.733", "Zn 1.227 3.731 9.895", "Zn 12.058 11.057 11.791", "Zn 4.638 8.511 10.104", "Zn 7.280 10.678 2.747", "Zn 11.317 7.290 2.891", "Zn 7.241 2.839 0.162", "Zn 7.719 10.435 11.670", "Zn 6.721 11.928 5.474", "Zn 9.808 1.884 11.030", "O 6.402 2.325 8.250", "O 7.345 5.606 3.695", "O 9.847 4.828 12.261", "O 7.151 4.068 11.476", "O 6.136 8.054 8.855", "O 3.567 3.375 6.737", "O 2.958 7.718 9.279", "O 5.442 7.383 1.042", "O 7.363 5.231 7.226", "O 4.408 10.634 0.761", "O 2.532 4.987 8.795", "O 1.235 1.418 6.229", "O 10.422 1.438 9.097", "O 12.069 6.336 0.091", "O 7.297 8.807 2.423", "O 1.401 10.402 9.360", "O 5.343 1.711 11.072", "O 9.360 6.172 5.564", "O 8.468 3.588 1.673", "O 5.665 3.980 0.836", "O 2.997 12.600 7.361", "O 2.770 3.747 11.103", "O 12.886 3.445 4.679", "O 0.393 1.370 2.823", "O 6.716 10.695 7.182", "O 3.426 11.332 4.689", "O 6.071 12.024 3.271", "O 10.713 0.848 5.152", "O 5.900 3.520 5.058", "O 9.559 8.736 0.667", "O 5.057 6.535 11.007", "O 3.031 12.309 11.793", "O 0.482 0.439 0.036", "O 12.931 7.987 9.084", "O 8.281 11.080 4.706", "O 5.190 4.253 9.472", "O 3.276 13.001 1.872", "O 11.254 11.417 0.538", "O 11.646 12.611 10.796", "O 8.546 12.100 11.776", "O 4.564 10.419 9.308", "O 11.370 3.576 1.351", "O 11.266 4.575 7.297", "O 8.898 11.476 2.055", "O 5.487 2.042 2.827", "O 2.437 4.694 4.669", "O 10.570 0.743 2.101", "O 11.895 6.545 4.698", "O 5.877 0.504 6.034", "O 4.630 5.599 3.426", "O 1.631 6.850 11.589", "O 9.936 3.690 4.346", "O 1.461 10.174 6.489", "O 11.570 11.352 3.420", "O 12.114 8.675 1.704", "O 3.253 1.120 4.602", "O 1.861 8.297 1.166", "O 5.930 11.368 11.317", "O 3.442 1.786 8.903", "O 2.596 7.353 5.258", "O 11.805 9.797 6.045", "O 8.062 6.267 9.748", "O 11.722 2.483 11.281", "O 6.625 0.957 0.576", "O 10.055 8.650 3.819", "O 8.824 8.761 6.574", "O 9.585 4.106 9.437", "O 3.193 1.686 0.034", "O 10.082 7.983 10.778", "O 6.482 12.800 9.011", "O 4.131 9.078 3.110", "O 3.909 9.053 6.773", "O 10.736 7.162 7.932", "O 8.640 2.370 6.697", "O 4.790 6.230 7.034", "O 3.145 5.602 0.940", "O 1.238 1.258 10.333", "O 10.012 5.956 2.415", "O 7.971 1.731 10.369", "O 0.990 5.750 6.795", "O 0.498 2.908 8.242", "O 3.539 9.207 11.644", "O 8.322 1.081 3.853", "O 9.305 1.706 12.907", "O 9.444 12.335 8.063", "O 12.544 4.797 10.057", "O 0.984 5.685 2.677", "O 0.896 9.448 3.787", "O 12.671 9.322 11.683", "O 12.635 12.489 8.041", "O 7.871 10.045 9.626", "O 1.122 11.272 1.402", "O 0.684 12.298 4.848", "O 6.571 8.011 5.064", "O 7.206 8.690 12.064", "O 7.810 6.288 0.456", "O 2.432 3.281 2.316", "O 0.736 4.165 0.290", "O 10.942 10.138 8.793"], "greatest_shear_stress_from_being_held_cubic_GPa": 1.3}, "network_in_r²SCAN": {"percent_of_atoms_by_their_number_of_bonds": {"In": {"4": 3, "5": 39, "6": 58}, "Ga": {"4": 67, "5": 33}, "Zn": {"3": 6, "4": 72, "5": 22}, "O": {"3": 43, "4": 57}}, "bonds'_quartiles_Å": {"In–O": [2.103, 2.153, 2.236], "Ga–O": [1.844, 1.872, 1.912], "Zn–O": [1.946, 1.994, 2.066]}, "percent_of_linked_polyhedra_that_share": {"a corner": 76, "an edge": 24, "a face": 0}, "radius_of_a_cell's_widest_void_to_the_nuclei_Å": 2.4, "Bragg_strength": 0.13, "percent_of_crystal-like_atoms": 1, "mean_Bader_charges_e": {"In": 1.94, "Ga": 1.94, "Zn": 1.31, "O": -1.29}}, "edge_states_in_HSE06": {"highest_filled": {"atoms_that_it_is_spread_over": 4, "percent_on": {"In": 2, "Ga": 1, "Zn": 9, "O": 88}}, "lowest_empty": {"atoms_that_it_is_spread_over": 154, "percent_on": {"In": 30, "Ga": 9, "Zn": 10, "O": 51}}}, "warnings_on_these_values": ["permittivities: soft_polar_mode"], "values": {"gap, in eV": {"r²SCAN": 1.04, "TASK": 1.94, "HSE06": 2.12, "HISS": 3.05, "DD-PBE0": 2.97, "DD-RSH-CAM": 3.75, "G₀W₀ on r²SCAN": 2.49}, "valence edge against a reference at the O atoms, in eV": {"r²SCAN": -10.02, "TASK": -10.49, "HSE06": -10.82, "HISS": -11.86, "DD-PBE0": -11.36, "DD-RSH-CAM": -12.16}, "conduction edge against a reference at the O atoms, in eV": {"r²SCAN": -8.98, "TASK": -8.55, "HSE06": -8.71, "HISS": -8.81, "DD-PBE0": -8.38, "DD-RSH-CAM": -8.41}, "electron's effective mass, in m₀": {"r²SCAN": 0.221, "TASK": 0.275, "HSE06": 0.246}, "optical permittivity ε∞": {"r²SCAN": 4.2, "DD-PBE0": 3.79}, "ions' part of the static permittivity": {"r²SCAN": 9.9}, "density, in g/cm³": {"r²SCAN": 6.16}, "mean In–O bond, in Å": {"r²SCAN": 2.184}, "mean Ga–O bond, in Å": {"r²SCAN": 1.9}, "mean Zn–O bond, in Å": {"r²SCAN": 2.019}, "mean number of bonds of In": {"r²SCAN": 5.56}, "mean number of bonds of Ga": {"r²SCAN": 4.33}, "mean number of bonds of Zn": {"r²SCAN": 4.17}, "mean number of bonds of O": {"r²SCAN": 3.57}}, "ageing_in_r²SCAN": {"trials": 532, "of_which_lowered_the_cell": 3, "lower_forms_taken": 2, "each_cell's_fall_in_energy_eV": [0.38], "like_trials_afterwards_at_random_sites": 24, "falls_of_over_0.04_eV_in_those": []}, "note_on_the_runs": "A run of the ageing, or of its test, holds dozens to hundreds of relaxations, of which only the longest gives the steps and atoms below. A figure in a warning there is one run's.", "run_times": ["anneals by molecular dynamics, and relaxations with a learned potential, and not DFT, 7 runs (171 atoms): 123 to 1,201 s each on one shared H100.", "r²SCAN relaxation of the atoms and the volume, in our DFT code, 2 runs (171 atoms): 13 to 17 s each on one H200.", "r²SCAN relaxations that age the cell, in our DFT code, 2 runs (170 to 172 atoms): 927 to 1,213 s each on one H200.", "permittivities by perturbation theory, in r²SCAN and then DD-PBE0, in our DFT code (171 atoms): 179 s on one H200.", "single points in r²SCAN, TASK, HSE06, HISS, DD-PBE0, DD-RSH-CAM, with the search for lower states, in our DFT code (171 atoms): 209 s on one H200.", "G₀W₀ on r²SCAN, in our DFT code (171 atoms): 40 s on one H200.", "effective masses by perturbation theory, in r²SCAN, TASK and HSE06, in our DFT code (171 atoms): 22 s on one H200.", "r²SCAN relaxations that test the cell's ageing, in our DFT code (170 atoms): 112 s on one H200."]}